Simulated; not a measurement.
{"formula": "Sr6Ag5Sn", "space_group": "Cmmm", "property": "plasma frequency and Fermi velocity", "method": {"name": "r²SCAN", "program": "The DFT code and BoltzTraP2 26.3.1", "known_error": "In our tests on 28 metals, its plasma frequencies missed the measured ones by 13% in the median and were mostly too high, most of all in the magnets Fe and FeSn, at 1.7 and 2.6 times the measured."}, "notes": ["BoltzTraP2 interpolated the bands from 678 irreducible k-points. The sums over the Fermi surface are at 300 K, without spin–orbit coupling. The plasma frequency is Drude's, unscreened. All electrons are taken to have one mean free path λ, which isn't calculated. Correlations that make electrons heavier are left out."], "structure": {"cell": {"a": 5.513, "b": 16.54, "c": 7.979}, "sites": [["Sr", "4k", 0, 0, 0.2465], ["Sr", "8n", 0, 0.3333, 0.2502], ["Ag", "2b", 0.5, 0, 0], ["Ag", "4i", 0, 0.1659, 0], ["Ag", "4j", 0, 0.1653, 0.5], ["Sn", "2c", 0.5, 0, 0.5]], "relaxed_in": "r²SCAN", "starting_structure": "a calculated one from the Alexandria database"}, "values": {"plasma_frequency_eV": 3.19, "rms_fermi_velocity_1e5_m_per_s": 4.47, "resistivity_times_mean_free_path_1e-16_ohm_m2": 23.7, "lowest_plasma_frequency_eV": 3.12, "highest_plasma_frequency_eV": 3.25, "resistivity_times_mean_free_path_along_best_axis_1e-16_ohm_m2": 22.4, "resistivity_times_mean_free_path_along_worst_axis_1e-16_ohm_m2": 25.7}, "ground_state": {"method": "r²SCAN", "program": "dft", "energy_above_hull_meV_per_atom": 74, "magnetic_order": "none"}, "notes_on_the_results": {"notes": ["The plasma frequency is 3.25 eV along a, 3.18 along c and 3.12 along b, with a root mean square of 3.19. On their own k-mesh, these sums have 0.59 states per eV and atom at the Fermi level.", "The resistivity times λ is 22.4 × 10⁻¹⁶ Ω m² along c, 23.2 along a and 25.7 along b, with a harmonic mean of 23.7."]}, "run_times": {"this_property": ["r²SCAN single point with band energies, 7 runs (12 atoms, 144 k-points): from 17 s (bands at 261 k-points) to 68 s (bands at 678 k-points) on 16 vCPUs, summing to 4.2 min.", "BoltzTraP2, band interpolation and Boltzmann transport, 4 runs (12 atoms): from 2 s (6 bands, 45 irreducible k-points) to 5 s (7 bands, 678 irreducible k-points) on 4 vCPUs (Intel Xeon), summing to 14 s.", "Together these used 69 vCPU-minutes."]}}